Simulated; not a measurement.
{"series": "A free film of wurtzite (P6₃mc) AlN with (0001) faces, 7 layers of cations thick, in a 2×2 cell, at its crystal's own lattice, with 3 × (OH⁻ added on the polarisation's positive face and H⁺ added on its negative one) in the cell, doped with 1 × (a dopant's neutral group) in the cell", "what_changes": "the dopant", "about": "These values are gathered from the members' own records, and the series may have further members that aren't given here. A pair of members is compared in the methods that have both. The methods disagree on it if two put it in opposite orders, each by more than any stated margin, and it's otherwise too close to tell if one is within that margin. Signs are counted likewise. A percentage is null where the mean size is within the margin. Agreement between methods doesn't show that they're right.", "quantities": [{"quantity": "the segregation energy from the middle to the top layer, in eV for each atom of the first-named dopant", "methods_and_checks": ["Single points, in VASP unless another code is named, on r²SCAN+rVV10 structures that the learned potential PET-MAD searched, at 0 K with static nuclei. One-shot HSE06 is HSE06's energy and levels on r²SCAN+rVV10's orbitals, without self-consistency. Each member is in the lowest form that was found to keep its phase and its dopants' depth, and their sites in those needn't be alike. r²SCAN+rVV10's segregation energies, against 4 estimated from annealed surfaces (Y in ZrO2 and Al2O3, Ca in MgO and Mg in Al2O3): 143% off on average (our mark is 50%), and 3 are too large in size; 4 of 4 have the right sign. This missed our marks. Their trends across dopants, and the solution energies, are unchecked. A search with twice the effort, from another seed, found a lower form, by over 0.05 eV a cell, in 3 of 35 of the dopants' depths that keep their phase. The largest gain was 1.05 eV a cell, or 70% of their mean solution energy."], "members": [{"member": "1 Ga for Al", "note": "Its top is the polarisation's positive face.", "r²SCAN+rVV10": 0.04, "r²SCAN": 0.032, "PBEsol": 0.04, "LDA": 0.056, "one-shot HSE06": 0.052}, {"member": "1 In for Al", "note": "Its top is the polarisation's positive face.", "r²SCAN+rVV10": -1.254, "r²SCAN": -1.278, "PBEsol": -1.037, "LDA": -1.033, "one-shot HSE06": -1.22}, {"member": "1 La for Al", "note": "Its record lists doubts. Its top is the polarisation's positive face.", "r²SCAN+rVV10": -5.556, "r²SCAN": -5.646, "PBEsol": -4.774, "LDA": -4.755, "one-shot HSE06": -5.636}, {"member": "1 Lu for Al", "note": "Its record lists doubts. Its top is the polarisation's positive face.", "r²SCAN+rVV10": -3.076, "r²SCAN": -3.095, "PBEsol": -2.729, "LDA": -2.718, "one-shot HSE06": -3.167}, {"member": "1 Sc for Al", "note": "Its record lists doubts. Its top is the polarisation's positive face.", "r²SCAN+rVV10": -2.001, "r²SCAN": -2.01, "PBEsol": -1.666, "LDA": -1.63, "one-shot HSE06": -2.024}, {"member": "1 Y for Al", "note": "Its record lists doubts. Its top is the polarisation's positive face.", "r²SCAN+rVV10": -3.795, "r²SCAN": -3.806, "PBEsol": -3.328, "LDA": -3.305, "one-shot HSE06": -3.763}], "agreement": {"margin": 0.03, "all methods": {"on_each_member's_sign": {"agree": 6, "disagree": 0}, "on_each_pair's_order": {"agree": 15, "disagree": 0}}, "r²SCAN against r²SCAN+rVV10": {"on_each_member's_sign": {"agree": 6, "disagree": 0}, "on_each_pair's_order": {"agree": 15, "disagree": 0}, "mean_difference": -0.0268, "mean_absolute_difference_as_percent_of_the_mean_size": 1.0, "mean_absolute_difference_in_changes_between_members_as_percent_of_their_mean_size": 1.3}, "PBEsol against r²SCAN+rVV10": {"on_each_member's_sign": {"agree": 6, "disagree": 0}, "on_each_pair's_order": {"agree": 15, "disagree": 0}, "mean_difference": 0.358, "mean_absolute_difference_as_percent_of_the_mean_size": 13.7, "mean_absolute_difference_in_changes_between_members_as_percent_of_their_mean_size": 12.7}, "LDA against r²SCAN+rVV10": {"on_each_member's_sign": {"agree": 6, "disagree": 0}, "on_each_pair's_order": {"agree": 15, "disagree": 0}, "mean_difference": 0.376, "mean_absolute_difference_as_percent_of_the_mean_size": 14.4, "mean_absolute_difference_in_changes_between_members_as_percent_of_their_mean_size": 12.9}, "one-shot HSE06 against r²SCAN+rVV10": {"on_each_member's_sign": {"agree": 6, "disagree": 0}, "on_each_pair's_order": {"agree": 15, "disagree": 0}, "mean_difference": -0.0193, "mean_absolute_difference_as_percent_of_the_mean_size": 1.7, "mean_absolute_difference_in_changes_between_members_as_percent_of_their_mean_size": 2.7}}}, {"quantity": "the segregation energy from the middle to the bottom layer, in eV for each atom of the first-named dopant", "methods_and_checks": ["Single points, in VASP unless another code is named, on r²SCAN+rVV10 structures that the learned potential PET-MAD searched, at 0 K with static nuclei. One-shot HSE06 is HSE06's energy and levels on r²SCAN+rVV10's orbitals, without self-consistency. Each member is in the lowest form that was found to keep its phase and its dopants' depth, and their sites in those needn't be alike. r²SCAN+rVV10's segregation energies, against 4 estimated from annealed surfaces (Y in ZrO2 and Al2O3, Ca in MgO and Mg in Al2O3): 143% off on average (our mark is 50%), and 3 are too large in size; 4 of 4 have the right sign. This missed our marks. Their trends across dopants, and the solution energies, are unchecked. A search with twice the effort, from another seed, found a lower form, by over 0.05 eV a cell, in 3 of 35 of the dopants' depths that keep their phase. The largest gain was 1.05 eV a cell, or 70% of their mean solution energy."], "members": [{"member": "1 Ga for Al", "note": "Its top is the polarisation's positive face.", "r²SCAN+rVV10": -0.051, "r²SCAN": -0.063, "PBEsol": -0.089, "LDA": -0.082, "one-shot HSE06": -0.076}, {"member": "1 In for Al", "note": "Its top is the polarisation's positive face.", "r²SCAN+rVV10": -0.045, "r²SCAN": -0.064, "PBEsol": -0.082, "LDA": -0.089, "one-shot HSE06": -0.089}, {"member": "1 La for Al", "note": "Its record lists doubts. Its top is the polarisation's positive face.", "r²SCAN+rVV10": -2.237, "r²SCAN": -2.313, "PBEsol": -1.937, "LDA": -1.862, "one-shot HSE06": -2.182}, {"member": "1 Lu for Al", "note": "Its record lists doubts. Its top is the polarisation's positive face.", "r²SCAN+rVV10": 0.137, "r²SCAN": 0.116, "PBEsol": 0.1, "LDA": 0.11, "one-shot HSE06": 0.085}, {"member": "1 Sc for Al", "note": "Its record lists doubts. Its top is the polarisation's positive face.", "r²SCAN+rVV10": 0.132, "r²SCAN": 0.123, "PBEsol": 0.107, "LDA": 0.12, "one-shot HSE06": 0.089}, {"member": "1 Y for Al", "note": "Its record lists doubts. Its top is the polarisation's positive face.", "r²SCAN+rVV10": -0.094, "r²SCAN": -0.134, "PBEsol": 0.006, "LDA": 0.086, "one-shot HSE06": -0.042}], "agreement": {"margin": 0.03, "all methods": {"on_each_member's_sign": {"agree": 5, "disagree": 1}, "on_each_pair's_order": {"agree": 10, "disagree": 2, "too_close_to_tell": 3}}, "r²SCAN against r²SCAN+rVV10": {"on_each_member's_sign": {"agree": 6, "disagree": 0}, "on_each_pair's_order": {"agree": 13, "disagree": 0, "too_close_to_tell": 2}, "mean_difference": -0.0295, "mean_absolute_difference_as_percent_of_the_mean_size": 6.6, "mean_absolute_difference_in_changes_between_members_as_percent_of_their_mean_size": 3.4}, "PBEsol against r²SCAN+rVV10": {"on_each_member's_sign": {"agree": 5, "disagree": 0, "too_close_to_tell": 1}, "on_each_pair's_order": {"agree": 11, "disagree": 2, "too_close_to_tell": 2}, "mean_difference": 0.0438, "mean_absolute_difference_as_percent_of_the_mean_size": 19.9, "mean_absolute_difference_in_changes_between_members_as_percent_of_their_mean_size": 16.8}, "LDA against r²SCAN+rVV10": {"on_each_member's_sign": {"agree": 5, "disagree": 1}, "on_each_pair's_order": {"agree": 10, "disagree": 2, "too_close_to_tell": 3}, "mean_difference": 0.0735, "mean_absolute_difference_as_percent_of_the_mean_size": 24.8, "mean_absolute_difference_in_changes_between_members_as_percent_of_their_mean_size": 21.8}, "one-shot HSE06 against r²SCAN+rVV10": {"on_each_member's_sign": {"agree": 6, "disagree": 0}, "on_each_pair's_order": {"agree": 11, "disagree": 2, "too_close_to_tell": 2}, "mean_difference": -0.0095, "mean_absolute_difference_as_percent_of_the_mean_size": 10.1, "mean_absolute_difference_in_changes_between_members_as_percent_of_their_mean_size": 6.7}}}, {"quantity": "the solution energy in the middle, against the dopants' and the host's own compounds, in eV for each atom of the first-named dopant", "methods_and_checks": ["Single points, in VASP unless another code is named, on r²SCAN+rVV10 structures that the learned potential PET-MAD searched, at 0 K with static nuclei. One-shot HSE06 is HSE06's energy and levels on r²SCAN+rVV10's orbitals, without self-consistency. Each member is in the lowest form that was found to keep its phase and its dopants' depth, and their sites in those needn't be alike. r²SCAN+rVV10's segregation energies, against 4 estimated from annealed surfaces (Y in ZrO2 and Al2O3, Ca in MgO and Mg in Al2O3): 143% off on average (our mark is 50%), and 3 are too large in size; 4 of 4 have the right sign. This missed our marks. Their trends across dopants, and the solution energies, are unchecked. A search with twice the effort, from another seed, found a lower form, by over 0.05 eV a cell, in 3 of 35 of the dopants' depths that keep their phase. The largest gain was 1.05 eV a cell, or 70% of their mean solution energy."], "members": [{"member": "1 Ga for Al", "note": "Its top is the polarisation's positive face.", "r²SCAN+rVV10": 0.026, "r²SCAN": 0.03, "PBEsol": 0.039, "LDA": 0.008, "one-shot HSE06": 0.024}, {"member": "1 In for Al", "note": "Its top is the polarisation's positive face.", "r²SCAN+rVV10": 0.764, "r²SCAN": 0.809, "PBEsol": 0.715, "LDA": 0.584, "one-shot HSE06": 0.77}, {"member": "1 La for Al", "note": "Its record lists doubts. Its top is the polarisation's positive face.", "r²SCAN+rVV10": 3.809, "r²SCAN": 3.84, "PBEsol": 3.399, "LDA": 3.269, "one-shot HSE06": 3.742}, {"member": "1 Lu for Al", "note": "Its record lists doubts. Its top is the polarisation's positive face.", "r²SCAN+rVV10": 2.084, "r²SCAN": 2.06, "PBEsol": 2.005, "LDA": 1.912, "one-shot HSE06": 2.093}, {"member": "1 Sc for Al", "note": "Its record lists doubts. Its top is the polarisation's positive face.", "r²SCAN+rVV10": 1.47, "r²SCAN": 1.436, "PBEsol": 1.429, "LDA": 1.384, "one-shot HSE06": 1.425}, {"member": "1 Y for Al", "note": "Its record lists doubts. Its top is the polarisation's positive face.", "r²SCAN+rVV10": 2.687, "r²SCAN": 2.679, "PBEsol": 2.458, "LDA": 2.358, "one-shot HSE06": 2.606}], "agreement": {"margin": 0.03, "all methods": {"on_each_member's_sign": {"agree": 5, "disagree": 0, "too_close_to_tell": 1}, "on_each_pair's_order": {"agree": 15, "disagree": 0}}, "r²SCAN against r²SCAN+rVV10": {"on_each_member's_sign": {"agree": 5, "disagree": 0, "too_close_to_tell": 1}, "on_each_pair's_order": {"agree": 15, "disagree": 0}, "mean_difference": 0.00233, "mean_absolute_difference_as_percent_of_the_mean_size": 1.3, "mean_absolute_difference_in_changes_between_members_as_percent_of_their_mean_size": 2.3}, "PBEsol against r²SCAN+rVV10": {"on_each_member's_sign": {"agree": 5, "disagree": 0, "too_close_to_tell": 1}, "on_each_pair's_order": {"agree": 15, "disagree": 0}, "mean_difference": -0.132, "mean_absolute_difference_as_percent_of_the_mean_size": 7.6, "mean_absolute_difference_in_changes_between_members_as_percent_of_their_mean_size": 10.7}, "LDA against r²SCAN+rVV10": {"on_each_member's_sign": {"agree": 5, "disagree": 0, "too_close_to_tell": 1}, "on_each_pair's_order": {"agree": 15, "disagree": 0}, "mean_difference": -0.221, "mean_absolute_difference_as_percent_of_the_mean_size": 12.2, "mean_absolute_difference_in_changes_between_members_as_percent_of_their_mean_size": 13.2}, "one-shot HSE06 against r²SCAN+rVV10": {"on_each_member's_sign": {"agree": 5, "disagree": 0, "too_close_to_tell": 1}, "on_each_pair's_order": {"agree": 15, "disagree": 0}, "mean_difference": -0.03, "mean_absolute_difference_as_percent_of_the_mean_size": 1.9, "mean_absolute_difference_in_changes_between_members_as_percent_of_their_mean_size": 2.8}}}, {"quantity": "the solution energy in the top layer, against the dopants' and the host's own compounds, in eV for each atom of the first-named dopant", "methods_and_checks": ["Single points, in VASP unless another code is named, on r²SCAN+rVV10 structures that the learned potential PET-MAD searched, at 0 K with static nuclei. One-shot HSE06 is HSE06's energy and levels on r²SCAN+rVV10's orbitals, without self-consistency. Each member is in the lowest form that was found to keep its phase and its dopants' depth, and their sites in those needn't be alike. r²SCAN+rVV10's segregation energies, against 4 estimated from annealed surfaces (Y in ZrO2 and Al2O3, Ca in MgO and Mg in Al2O3): 143% off on average (our mark is 50%), and 3 are too large in size; 4 of 4 have the right sign. This missed our marks. Their trends across dopants, and the solution energies, are unchecked. A search with twice the effort, from another seed, found a lower form, by over 0.05 eV a cell, in 3 of 35 of the dopants' depths that keep their phase. The largest gain was 1.05 eV a cell, or 70% of their mean solution energy."], "members": [{"member": "1 Ga for Al", "note": "Its top is the polarisation's positive face.", "r²SCAN+rVV10": 0.067, "r²SCAN": 0.062, "PBEsol": 0.079, "LDA": 0.064, "one-shot HSE06": 0.076}, {"member": "1 In for Al", "note": "Its top is the polarisation's positive face.", "r²SCAN+rVV10": -0.49, "r²SCAN": -0.47, "PBEsol": -0.321, "LDA": -0.449, "one-shot HSE06": -0.45}, {"member": "1 La for Al", "note": "Its record lists doubts. Its top is the polarisation's positive face.", "r²SCAN+rVV10": -1.748, "r²SCAN": -1.806, "PBEsol": -1.375, "LDA": -1.486, "one-shot HSE06": -1.895}, {"member": "1 Lu for Al", "note": "Its record lists doubts. Its top is the polarisation's positive face.", "r²SCAN+rVV10": -0.992, "r²SCAN": -1.035, "PBEsol": -0.723, "LDA": -0.806, "one-shot HSE06": -1.074}, {"member": "1 Sc for Al", "note": "Its record lists doubts. Its top is the polarisation's positive face.", "r²SCAN+rVV10": -0.53, "r²SCAN": -0.573, "PBEsol": -0.237, "LDA": -0.246, "one-shot HSE06": -0.599}, {"member": "1 Y for Al", "note": "Its record lists doubts. Its top is the polarisation's positive face.", "r²SCAN+rVV10": -1.108, "r²SCAN": -1.127, "PBEsol": -0.87, "LDA": -0.947, "one-shot HSE06": -1.157}], "agreement": {"margin": 0.03, "all methods": {"on_each_member's_sign": {"agree": 6, "disagree": 0}, "on_each_pair's_order": {"agree": 14, "disagree": 1}}, "r²SCAN against r²SCAN+rVV10": {"on_each_member's_sign": {"agree": 6, "disagree": 0}, "on_each_pair's_order": {"agree": 15, "disagree": 0}, "mean_difference": -0.0247, "mean_absolute_difference_as_percent_of_the_mean_size": 3.8, "mean_absolute_difference_in_changes_between_members_as_percent_of_their_mean_size": 4.6}, "PBEsol against r²SCAN+rVV10": {"on_each_member's_sign": {"agree": 6, "disagree": 0}, "on_each_pair's_order": {"agree": 14, "disagree": 1}, "mean_difference": 0.226, "mean_absolute_difference_as_percent_of_the_mean_size": 27.4, "mean_absolute_difference_in_changes_between_members_as_percent_of_their_mean_size": 19.4}, "LDA against r²SCAN+rVV10": {"on_each_member's_sign": {"agree": 6, "disagree": 0}, "on_each_pair's_order": {"agree": 14, "disagree": 1}, "mean_difference": 0.155, "mean_absolute_difference_as_percent_of_the_mean_size": 19.0, "mean_absolute_difference_in_changes_between_members_as_percent_of_their_mean_size": 18.6}, "one-shot HSE06 against r²SCAN+rVV10": {"on_each_member's_sign": {"agree": 6, "disagree": 0}, "on_each_pair's_order": {"agree": 15, "disagree": 0}, "mean_difference": -0.0497, "mean_absolute_difference_as_percent_of_the_mean_size": 8.0, "mean_absolute_difference_in_changes_between_members_as_percent_of_their_mean_size": 10.8}}}, {"quantity": "the change in the top's vacuum level over the bottom's, with the dopants in the top layer, in eV", "methods_and_checks": ["Single points, in VASP unless another code is named, on r²SCAN+rVV10 structures that the learned potential PET-MAD searched, at 0 K with static nuclei. One-shot HSE06 is HSE06's energy and levels on r²SCAN+rVV10's orbitals, without self-consistency. Each member is in the lowest form that was found to keep its phase and its dopants' depth, and their sites in those needn't be alike. It hasn't been checked against measurements. A search with twice the effort, from another seed, found a lower form, by over 0.05 eV a cell, in 3 of 35 of the dopants' depths that keep their phase. The largest gain was 1.05 eV a cell, or 70% of their mean solution energy. With hydrogen on the faces, the levels depend on which of several nearly tied arrangements is lowest. In 33 of our first 94 watered films with several forms, those within 0.1 eV of each other differed by over 0.5 eV in the vacuum's step, and by up to 1.9 eV, or 30% of an ionisation energy. A doped film often has several nearly tied forms, and which is lowest can change the vacuum's step by 1 eV, or as much as its whole size."], "members": [{"member": "1 Ga for Al", "note": "Its top is the polarisation's positive face.", "r²SCAN+rVV10": 0.02, "r²SCAN": 0.02, "PBEsol": 0.02, "LDA": 0.02}, {"member": "1 In for Al", "note": "Its top is the polarisation's positive face.", "r²SCAN+rVV10": 0.05, "r²SCAN": 0.06, "PBEsol": 0.04, "LDA": 0.05}, {"member": "1 La for Al", "note": "Its record lists doubts. Its top is the polarisation's positive face.", "r²SCAN+rVV10": -0.77, "r²SCAN": -0.77, "PBEsol": -0.69, "LDA": -0.68}, {"member": "1 Lu for Al", "note": "Its record lists doubts. Its top is the polarisation's positive face.", "r²SCAN+rVV10": -0.24, "r²SCAN": -0.24, "PBEsol": -0.2, "LDA": -0.19}, {"member": "1 Sc for Al", "note": "Its record lists doubts. Its top is the polarisation's positive face.", "r²SCAN+rVV10": 0.04, "r²SCAN": 0.05, "PBEsol": 0.06, "LDA": 0.07}, {"member": "1 Y for Al", "note": "Its record lists doubts. Its top is the polarisation's positive face.", "r²SCAN+rVV10": -0.14, "r²SCAN": -0.14, "PBEsol": -0.11, "LDA": -0.09}], "agreement": {"margin": 0.05, "all methods": {"on_each_member's_sign": {"agree": 3, "disagree": 0, "too_close_to_tell": 3}, "on_each_pair's_order": {"agree": 12, "disagree": 0, "too_close_to_tell": 3}}, "r²SCAN against r²SCAN+rVV10": {"on_each_member's_sign": {"agree": 3, "disagree": 0, "too_close_to_tell": 3}, "on_each_pair's_order": {"agree": 12, "disagree": 0, "too_close_to_tell": 3}, "mean_difference": 0.00333, "mean_absolute_difference_as_percent_of_the_mean_size": 1.6, "mean_absolute_difference_in_changes_between_members_as_percent_of_their_mean_size": 1.6}, "PBEsol against r²SCAN+rVV10": {"on_each_member's_sign": {"agree": 3, "disagree": 0, "too_close_to_tell": 3}, "on_each_pair's_order": {"agree": 12, "disagree": 0, "too_close_to_tell": 3}, "mean_difference": 0.0267, "mean_absolute_difference_as_percent_of_the_mean_size": 14.3, "mean_absolute_difference_in_changes_between_members_as_percent_of_their_mean_size": 11.4}, "LDA against r²SCAN+rVV10": {"on_each_member's_sign": {"agree": 3, "disagree": 0, "too_close_to_tell": 3}, "on_each_pair's_order": {"agree": 12, "disagree": 0, "too_close_to_tell": 3}, "mean_difference": 0.0367, "mean_absolute_difference_as_percent_of_the_mean_size": 17.5, "mean_absolute_difference_in_changes_between_members_as_percent_of_their_mean_size": 12.2}}}]}